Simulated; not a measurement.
{"formula": "Ba2Te2S5", "space_group": "P-1", "property": "effective masses", "method": {"name": "r²SCAN+rVV10 without spin–orbit coupling or phonons, as the bare bands' conductivity masses, averaged over each edge's carriers at 300 K", "program": "The DFT code and BoltzTraP2 26.3.1", "known_error": "In our tests against HSE06 with spin–orbit coupling, r²SCAN's mean masses were 8% off for the electrons of 12 semiconductors and 13% off for the holes of nine, which were mostly too light."}, "notes": ["A carrier's mass is the harmonic mean over directions.", "The distance to the next band is the least at one k-point, among the states within 0.1 eV of the edge.", "Coordinates of k are in the reciprocal axes of the conventional cell.", "The remaining notes are on the crystal's structure and ground state.", "Without spin–orbit coupling, a narrow gap in r²SCAN+rVV10 of a compound of Sb, Te, Hg or Tl can be too wide as well as too narrow."], "values": {"electron_mass_mₑ": 1.3, "electron_masses_by_direction_mₑ": {"at 13° from b": 0.91, "at 14° from the normal to the ab plane": 0.99, "at 6° from a": 5.6}, "electron_density_of_states_mass_mₑ": 2.7, "effective_density_of_conduction_states_at_300_K_per_cm3": 1.1e+20, "conduction_bottom_at": "zone-boundary point k = (0, 0.5, 0.5)", "distance_to_the_next_conduction_band_eV": 0.54, "hole_mass_mₑ": 1.1, "hole_masses_by_direction_mₑ": {"at 8° from the normal to the bc plane": 0.7, "at 18° from c": 0.94, "at 18° from the normal to the ac plane": 4.5}, "hole_density_of_states_mass_mₑ": 2.0, "effective_density_of_valence_states_at_300_K_per_cm3": 7.3e+19, "valence_top_at": "near k = (0.51, 0.17, 0.25)", "distance_to_the_next_valence_band_eV": 0.8}, "structure": {"cell": {"a": 5.632, "b": 6.392, "c": 8.345, "alpha": 68.1, "beta": 76.78, "gamma": 87.16}, "sites": [["Ba", "2i", 0.3455, 0.6521, 0.2206], ["Te", "2i", 0.2084, 0.9063, 0.7143], ["S", "1a", 0, 0, 0], ["S", "2i", 0.1877, 0.5847, 0.6336], ["S", "2i", 0.4119, 0.162, 0.1954]], "relaxed_in": "r²SCAN+rVV10", "starting_structure": "a calculated one from the Alexandria database"}, "ground_state": {"method": "r²SCAN+rVV10", "program": "dft", "energy_above_hull_meV_per_atom": 82, "magnetic_order": "none"}, "run_times": {"this_property": ["r²SCAN+rVV10 single point with band energies, 6 runs (9 atoms, 96 k-points): from 6 s (bands at 2 k-points) to 22 s (bands at 320 k-points) on 16 vCPUs (AMD EPYC), summing to 94 s.", "BoltzTraP2, band interpolation and Boltzmann transport (9 atoms, 3 bands, 625 irreducible k-points): 8 s on 4 vCPUs (Intel Xeon).", "Together these used 26 vCPU-minutes."]}}